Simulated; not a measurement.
{"formula": "Sr2PdSn6", "space_group": "Amm2", "property": "electric field gradients and quadrupole couplings", "method": {"name": "r²SCAN", "program": "our DFT code", "known_error": "In our tests on 74 crystals, 83 quadrupole couplings of various elements lay typically 10% from the measured ones, and within 25% four times in five, though small ones can be far off."}, "notes": ["The gradients are for atoms at rest. Vzz is the tensor's principal value of largest size. A coupling is the size of eQVzz/h, for the isotope's tabulated quadrupole moment Q (Stone, IAEA, INDC(NDS)-0833, 2021). A site's number counts its element's sites in the structure's order.", "Spin–orbit coupling is left out, which can move the gradients at and beside Sn. In our tests it moved some heavy elements' by next to nothing, and Bi's in Bi₂Se₃ by over half.", "The gradient at Pd is what is left of large parts that cancel. In our repeats of gradients over 0.3 × 10²¹ V/m² that passed our other checks, our DFT code's and VASP's sizes differed by over a quarter at 3 of 36 sites of Pd and 12 of 55 of Pt.", "The remaining notes are on the crystal's structure and ground state.", "r²SCAN puts grey tin, the reference for Sn, about 0.1 eV per atom too far below white tin, the metal (against the real difference in Mehl et al., arXiv:2010.07168). So a metal's formation energy can be about 0.1 eV too high for each Sn atom, as our fit to measured intermetallics also finds, with a wide scatter. That changes its energy above the hull only where elemental Sn is a competing phase."], "caution": "Some of these results are doubtful; see the notes after them.", "values": {"sites": {"Sr1": {"Vzz_1e21_V_per_m2": 2.33, "asymmetry": 0.75, "isotope": "87Sr", "quadrupole_coupling_size_MHz": 17.2, "highest_NQR_line_MHz": 2.73}, "Sr2": {"Vzz_1e21_V_per_m2": 1.43, "asymmetry": 0.97, "isotope": "87Sr", "quadrupole_coupling_size_MHz": 10.6, "highest_NQR_line_MHz": 1.62}, "Pd": {"Vzz_1e21_V_per_m2": -4.83, "asymmetry": 0.27, "Vzz_axis": "along c (towards a neighbouring Sn)", "isotope": "105Pd", "quadrupole_coupling_size_MHz": 77.0, "highest_NQR_line_MHz": 22.8}, "Sn1": {"Vzz_1e21_V_per_m2": 13.0, "asymmetry": 0.76}, "Sn2": {"Vzz_1e21_V_per_m2": -12.7, "asymmetry": 0.29}, "Sn3": {"Vzz_1e21_V_per_m2": 12.8, "asymmetry": 0.85}, "Sn4": {"Vzz_1e21_V_per_m2": -12.4, "asymmetry": 0.55}, "Sn5": {"Vzz_1e21_V_per_m2": -5.05, "asymmetry": 0.46}, "Sn6": {"Vzz_1e21_V_per_m2": 6.35, "asymmetry": 0.57}}}, "structure": {"cell": {"a": 4.566, "b": 4.495, "c": 25.368}, "sites": [["Sr", "2a", 0, 0, 0], ["Sr", "2a", 0, 0, 0.3319], ["Pd", "2b", 0.5, 0, 0.5538], ["Sn", "2a", 0, 0, 0.6107], ["Sn", "2a", 0, 0, 0.7238], ["Sn", "2b", 0.5, 0, 0.1119], ["Sn", "2b", 0.5, 0, 0.2252], ["Sn", "2b", 0.5, 0, 0.4491], ["Sn", "2b", 0.5, 0, 0.8808]], "relaxed_in": "r²SCAN", "starting_structure": "a calculated one from the Alexandria database"}, "ground_state": {"method": "r²SCAN", "program": "our DFT code", "energy_above_hull_meV_per_atom": 45, "magnetic_order": "none"}, "notes_on_the_results": {"notes": ["By Löwdin's projections, Pd's d orbitals hold 9.37 electrons, and dxy + dx²−y² − (dxz + dyz)/2 − dz² is −0.03, with z along the axis of Vzz. These counts move charge from anions to cations, so they compare only between sites with like neighbours, and to about 0.03 electron. A positive imbalance makes Vzz more positive, but uneven p orbitals, which aren't counted, often outweigh it.", "At Sr1, Sr2, Sn1, Sn2, Sn3, Sn4, Sn5 and Sn6, a coarser mesh of k-points may change the gradient by up to a quarter, or by 0.04 × 10²¹ V/m² where it is small.", "Where the asymmetry is near 1, Vzz's sign and axis say little."]}, "run_times": {"this_property": ["Our DFT code, r²SCAN single point with electric field gradients, 2 runs (9 atoms): 25 s (1,600 k-points) and 28 s (720 k-points) on 16 vCPUs.", "Our DFT code, r²SCAN single point (9 atoms, 432 k-points): 1.8 min on 4 vCPUs (Intel Xeon).", "Together these used 21 vCPU-minutes."]}}